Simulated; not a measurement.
{"formula": "Li2CuF5", "space_group": "C2/c", "property": "refractive index and optical absorption", "method": {"name": "r²SCAN by independent particles, moved to HSE06's gap, without excitons, local fields, phonons or spin–orbit coupling", "program": "dft", "known_error": "We have no test on magnets, and in our tests on 54 other crystals with direct gaps over 1.2 eV, it missed the refractive index measured below the gap by 3% on average."}, "notes": ["The onsets share the error of HSE06's gap. In our tests on 44 magnetic insulators of 3d metals, HSE06 missed the measured gap, mostly an edge of absorption, by 0.7 eV on average, and was usually too wide.", "The remaining notes are on the crystal's structure and ground state.", "r²SCAN can choose the wrong magnetic order, or give one to a crystal that really has none."], "caution": "Some of these results are doubtful; see the notes after them.", "structure": {"cell": {"a": 9.949, "b": 5.015, "c": 6.945, "beta": 112.01}, "sites": [["Li", "8f", 0.1373, 0.4766, 0.2294], ["Cu", "4a", 0, 0, 0], ["F", "4e", 0, 0.8353, 0.25], ["F", "8f", 0.0811, 0.3225, 0.4557], ["F", "8f", 0.183, 0.1442, 0.1431]], "relaxed_in": "r²SCAN", "starting_structure": "a calculated one from the Materials Project"}, "values": {"refractive_index_at_long_wavelengths": 1.62, "electronic_permittivity": 2.61, "refractive_index_at_589_nm": 1.66, "refractive_index_at_589_nm_by_polarisation": {"at 11° from a": 1.63, "along b": 1.66, "at 11° from c": 1.69}, "birefringence_at_long_wavelengths": 0.046, "birefringence_at_589_nm": 0.064, "abbe_number": 18, "onset_of_direct_absorption_at_1_per_μm_eV": 3.8, "onset_above_band_gap_eV": 0.06, "onset_of_direct_absorption_at_10_per_μm_eV": 4.28, "direct_absorption_at_589_nm_per_μm": 0, "efficiency_of_an_ideal_solar_cell_0.5_μm_thick_by_direct_absorption_percent": 0.2}, "ground_state": {"method": "r²SCAN", "program": "dft", "energy_above_hull_meV_per_atom": 5, "magnetic_order": "antiferromagnetic"}, "notes_on_the_results": {"notes": ["Every transition is moved up by 2.15 eV, which makes the least direct gap 3.78 eV, as in HSE06. The band gap in HSE06 is 3.74 eV, and without phonons nothing is absorbed between the two.", "The transition across r²SCAN's least direct gap is forbidden or nearly so: its Kane energy 2|p|²/m is under 0.01 eV. The first transition at that point whose mean Kane energy is 1 eV or more lies 2.48 eV higher.", "Some polarisation reaches 1 per μm at 3.79 eV, but from 3.97 to 4.14 eV none does, and only at 4.25 eV do they all. The first polarisation lies along b and the last nearly perpendicular to the bc plane, 90° apart. In between, the strongest absorption falls back to 0.00 per μm, at 4.04 eV.", "Up to 11 eV, the mean ε₂, smoothed by 0.1 eV, has 5 peaks, of which the lowest in energy and the most prominent are 2.2 at 4.4 eV, 2.8 at 5.6 eV, 3.4 at 6.3 eV and 0.50 at 8.2 eV.", "The shift exceeds the gap that it corrects, so the strength of the absorption near the edge is uncertain. Where that absorption is strong, the index is uncertain too, even at long wavelengths. In a magnet one shift for all transitions is crude, and those within an ion's own shell, which colour many such crystals, are missing.", "A weaker band lies below the main absorption, and the onset at 1 per μm may be either's.", "The remaining notes are on the crystal's structure and ground state.", "The crystal's relaxation began in space group P-1 with 16 atoms in the primitive cell, and ended within 0.03 Å of the higher symmetry of space group C2/c.", "Without a U, the gap in r²SCAN of a compound with moments on an open d shell can be several times too narrow."]}, "run_times": {"this_property": ["HSE06 single point with band energies (32 atoms, 24 k-points, bands at 8 k-points, spin-polarised): 70 s on 16 vCPUs (Intel Xeon).", "r²SCAN single point with independent-particle optics (32 atoms, 144 k-points, 198 bands, k·p interpolation between the k-points, spin-polarised): 2.2 min on 16 vCPUs (AMD EPYC).", "r²SCAN single point with independent-particle optics (32 atoms, 144 k-points, 1 k-point for the optics, 42 empty bands, spin-polarised): 53 s on 16 vCPUs (AMD EPYC).", "Together these used 67 vCPU-minutes."]}}